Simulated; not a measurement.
{"formula": "Y6P2TeS3", "space_group": "C2/m", "property": "orbital make-up of the electronic states", "method": {"name": "r²SCAN, with Löwdin's projections of the states", "program": "our DFT code", "known_error": "In our tests on 61 crystals, our DFT code and VASP agreed within 0.05 eV on a centre and 1 point on a share nine times in ten, but another choice of orbitals often changes a share by 10 to 60% of itself, and typically moves a centre by 0.1 eV, or by 0.3 for an early metal's d and 0.7 for a metal's p."}, "notes": ["Our DFT code projects the states on free atoms' orbitals, made orthogonal by Löwdin's method, and our own script averages over energy, so counts and shares are approximate.", "A shell's centre is the mean energy of the middle 80% of its filled states, over all its element's atoms, and its marks are the means around their 10% and 90% points. Its count includes its share of the bonds, so a formally empty shell has one too.", "Energies are from the Fermi level, and states are counted down to −17 eV. A shell may have gaps between its marks, so its centre is a mean and needn't be a level. Weight in a distant band can pull a mark far out, and the centre too.", "Densities of states are of both spins, and are converged to about 5%, except beside narrow peaks and in dips. Those at the Fermi level are averaged over about 0.1 eV, so beside a steep edge they take in its tail.", "The rest of the states lies in shells that aren't named, such as most elements' outer s, or in no orbital, as between the atoms. Most metals' empty p shells aren't projected on, so their neighbours' counts and shares take in part of that weight.", "The d shell of Y is wide enough to take in part of the neighbours' states, so its weight in the filled states and at the Fermi level can be too high.", "These states are calculated without spin–orbit coupling, which would split Te 5p."], "values": {"filled_shells": {"Y 4d": {"electrons_per_atom": 2.1, "centre_eV": null, "lower_mark_eV": null, "upper_mark_eV": -0.5}, "P 3p": {"electrons_per_atom": 3.9, "centre_eV": -3.51, "lower_mark_eV": -4.7, "upper_mark_eV": -2.9}, "Te 5s": {"electrons_per_atom": 1.6, "centre_eV": -12.88, "lower_mark_eV": -13.1, "upper_mark_eV": -12.3}, "Te 5p": {"electrons_per_atom": 4.5, "centre_eV": -4.42, "lower_mark_eV": -6.0, "upper_mark_eV": -3.1}, "S 3p": {"electrons_per_atom": 4.7, "centre_eV": -5.3, "lower_mark_eV": -6.2, "upper_mark_eV": -4.0}}, "states_at_the_fermi_level_per_eV_per_atom": 0.31, "mean_states_per_eV_per_atom_in_ranges_from_the_fermi_level": {"−1.5 to 0 eV": 0.21, "−0.3 to 0 eV": 0.28, "0 to 0.3 eV": 0.4, "0 to 1.5 eV": 0.56}, "shares_at_the_fermi_level_percent": {"Y 4d": 84, "S 3p": 4, "P 3p": 3, "Te 5p": 2, "the rest": 7}, "states_at_the_fermi_level_per_eV_per_atom_of_its_element": {"Y 4d": 0.53, "P 3p": 0.057, "Te 5s": 0.004, "Te 5p": 0.069, "S 3p": 0.054}}, "structure": {"cell": {"a": 17.492, "b": 4.017, "c": 8.091, "beta": 102.58}, "sites": [["Y", "4i", 0.1697, 0, 0.5777], ["Y", "4i", 0.1769, 0, 0.1038], ["Y", "4i", 0.4947, 0, 0.7198], ["P", "4i", 0.3325, 0, 0.6647], ["Te", "2a", 0, 0, 0], ["S", "2c", 0, 0, 0.5], ["S", "4i", 0.3373, 0, 0.165]], "relaxed_in": "r²SCAN", "starting_structure": "a calculated one from the Alexandria database"}, "ground_state": {"method": "r²SCAN", "program": "our DFT code", "energy_above_hull_meV_per_atom": 49, "magnetic_order": "none"}, "notes_on_the_results": {"notes": ["Part of Y 4d lies far down, among the s bands, which pull its lower mark down to −10.2 eV, and can pull its centre too, which comes out at −3.88 eV, so neither is given as a value.", "Within 1.5 eV of the Fermi level the density of states, per eV and atom and averaged over about 0.1 eV, is highest (0.78) at the upper end of that range. Within 1.5 eV of the Fermi level it is lowest (0.074) at the lower end of that range."]}, "run_times": {"this_property": ["Our DFT code, r²SCAN single point with density of states (12 atoms, 405 k-points, 2,601-point k-mesh for the density of states): 99 s on 16 vCPUs (AMD EPYC)."]}}